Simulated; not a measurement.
{"formula": "BaBe2Cl6", "space_group": "C2/c", "property": "refractive index and optical absorption", "method": {"name": "r²SCAN+rVV10 by independent particles, moved to HSE06's gap, without excitons, local fields, phonons or spin–orbit coupling", "program": "dft", "known_error": "In our tests on 54 crystals with direct gaps over 1.2 eV, it missed the refractive index measured below the gap by 3% on average, while Abbe numbers were about a quarter too high, and absorption near the edge was often only half the measured."}, "notes": ["The onsets rest on HSE06's gap, which is too narrow in such halides, and leave out excitons, which lower a real edge and so take back part of that error. In our tests on five, that gap lay from 1.5 eV under the measured edge of absorption to 0.3 above it.", "Coordinates of k are in the reciprocal axes of the conventional cell.", "The remaining notes are on the crystal's structure and ground state.", "The gap of a halide in r²SCAN+rVV10 is typically 25 to 35% too narrow, by our tests."], "values": {"refractive_index_at_long_wavelengths": 1.69, "electronic_permittivity": 2.85, "refractive_index_at_589_nm": 1.71, "refractive_index_at_589_nm_by_polarisation": {"at 28° from a": 1.7, "at 20° from c": 1.71, "along b": 1.72}, "birefringence_at_long_wavelengths": 0.023, "birefringence_at_589_nm": 0.025, "abbe_number": 50, "onset_of_direct_absorption_at_1_per_μm_eV": 6.64, "onset_above_band_gap_eV": 0.41, "onset_of_direct_absorption_at_10_per_μm_eV": 7.23, "direct_absorption_at_589_nm_per_μm": 0, "efficiency_of_an_ideal_solar_cell_0.5_μm_thick_by_direct_absorption_percent": 0.0}, "structure": {"cell": {"a": 12.07, "b": 13.256, "c": 5.733, "beta": 97.68}, "sites": [["Ba", "4e", 0, 0.1372, 0.25], ["Be", "8f", 0.1964, 0.4301, 0.2304], ["Cl", "8f", 0.132, 0.0814, 0.75], ["Cl", "8f", 0.1254, 0.3103, 0.0728], ["Cl", "8f", 0.1532, 0.4371, 0.5621]], "relaxed_in": "r²SCAN+rVV10", "starting_structure": "a calculated one from the Alexandria database"}, "ground_state": {"method": "r²SCAN+rVV10", "program": "dft", "energy_above_hull_meV_per_atom": 68, "magnetic_order": "none"}, "notes_on_the_results": {"notes": ["Every transition is moved up by 0.90 eV, which makes the least direct gap 6.31 eV, as in HSE06. The band gap in HSE06 is 6.23 eV, and without phonons nothing is absorbed between the two.", "The transition across r²SCAN+rVV10's least direct gap, at a point near k = (0.06, 0.02, 0.15), is forbidden or nearly so: its Kane energy 2|p|²/m is under 0.01 eV. The first transition at that point whose mean Kane energy is 1 eV or more lies 1.06 eV higher.", "Direct absorption that is under 1 per μm, but can still matter in a thick piece, begins at the least direct gap of 6.31 eV.", "Some polarisation reaches 1 per μm at 6.57 eV, and at 6.76 eV all of them do, a spread of 0.19 eV. The first polarisation lies nearly perpendicular to the bc plane and the last at 9° from c, 90° apart.", "Up to 13 eV, the mean ε₂, smoothed by 0.1 eV, has a peak of 4.4 at 10.8 eV."]}, "run_times": {"this_property": ["HSE06 single point with band energies (18 atoms, 16 k-points, bands at 2 k-points): 26 s on 16 vCPUs (Intel Xeon).", "r²SCAN+rVV10 single point with independent-particle optics (18 atoms, 40 k-points, 20-point k-mesh for the optics, 149 bands, k·p interpolation between the k-points): 3.3 min on 4 vCPUs (Intel Xeon).", "r²SCAN+rVV10 single point with independent-particle optics (18 atoms, 40 k-points, 1 k-point for the optics, 57 empty bands): 16 s on 16 vCPUs (Intel Xeon).", "Together these used 24 vCPU-minutes."]}}